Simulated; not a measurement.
{"formula": "BaV8O21", "space_group": "P-1", "property": "orbital make-up of the electronic states", "method": {"name": "r²SCAN, with Löwdin's projections of the states", "program": "our DFT code", "known_error": "In our tests on 61 crystals, our DFT code and VASP agreed within 0.05 eV on a centre and 1 point on a share nine times in ten, but another choice of orbitals often changes a share by 10 to 60% of itself, and typically moves a centre by 0.1 eV, or by 0.3 for an early metal's d and 0.7 for a metal's p."}, "notes": ["Our DFT code projects the states on free atoms' orbitals, made orthogonal by Löwdin's method, and our own script averages over energy, so counts and shares are approximate.", "A shell's centre is the mean energy of the middle 80% of its filled states, over all its element's atoms, and its marks are the means around their 10% and 90% points. Its count includes its share of the bonds, so a formally empty shell has one too.", "What a shell has below the lowest energy that is counted, as in the 2s bands of N, O and F, is left out, so its count can be short.", "Energies are from the valence-band top, and states are counted down to −12 eV, or −17 for Ba 5p. A shell may have gaps between its marks, so its centre is a mean and needn't be a level. Weight in a distant band can pull a mark far out, and the centre too.", "The shares of the highest filled and the lowest empty state are means over any states that are degenerate with them. Those within 0.3 eV can differ, since a flatter band nearby can outweigh that state.", "The rest of the states lies in shells that aren't named, such as most elements' outer s, or in no orbital, as between the atoms. Most metals' empty p shells aren't projected on, so their neighbours' counts and shares take in part of that weight.", "The empty d shell of Ba is projected on for the shares, and not for the counts.", "The d shell of Ba is wide enough to take in part of the neighbours' states, so its weight in the filled states can be too high.", "These states are calculated without spin–orbit coupling, which would split Ba 5p.", "The remaining notes are on the crystal's structure and ground state.", "The gap in r²SCAN is typically 20 to 30% too narrow, by our tests."], "values": {"filled_shells": {"Ba 5p": {"electrons_per_atom": 5.9, "centre_eV": -10.37, "lower_mark_eV": -10.4, "upper_mark_eV": -9.9}, "V 3d": {"electrons_per_atom": 2.9, "centre_eV": -3.43, "lower_mark_eV": -5.0, "upper_mark_eV": -1.7}, "O 2p": {"electrons_per_atom": 4.7, "centre_eV": -2.53, "lower_mark_eV": -4.7, "upper_mark_eV": -0.7}}, "shares_within_0.3_eV_of_the_valence_band_top_percent": {"O 2p": 92, "V 3d": 7, "the rest": 1}, "shares_within_0.3_eV_of_the_conduction_band_bottom_percent": {"V 3d": 92, "O 2p": 8, "the rest": 1}, "shares_of_the_highest_filled_state_percent": {"O 2p": 93, "V 3d": 6, "the rest": 1}, "shares_of_the_lowest_empty_state_percent": {"V 3d": 95, "O 2p": 4}}, "structure": {"cell": {"a": 7.108, "b": 7.745, "c": 14.863, "alpha": 89.04, "beta": 89.86, "gamma": 76.87}, "sites": [["Ba", "2i", 0.2364, 0.053, 0.689], ["V", "2i", 0.0445, 0.8197, 0.9249], ["V", "2i", 0.083, 0.6637, 0.5214], ["V", "2i", 0.0712, 0.6195, 0.7293], ["V", "2i", 0.1568, 0.3772, 0.9275], ["V", "2i", 0.3426, 0.625, 0.0725], ["V", "2i", 0.4306, 0.3813, 0.269], ["V", "2i", 0.4117, 0.3397, 0.4762], ["V", "2i", 0.4553, 0.1803, 0.0753], ["O", "1a", 0, 0, 0], ["O", "1d", 0.5, 0, 0], ["O", "2i", 0.0249, 0.9098, 0.8264], ["O", "2i", 0.0319, 0.8154, 0.4455], ["O", "2i", 0.0639, 0.7698, 0.6242], ["O", "2i", 0.0959, 0.6111, 0.0335], ["O", "2i", 0.1071, 0.5716, 0.8587], ["O", "2i", 0.1423, 0.4236, 0.4667], ["O", "2i", 0.1325, 0.4251, 0.6878], ["O", "2i", 0.1727, 0.3335, 0.2611], ["O", "2i", 0.1913, 0.2344, 0.0492], ["O", "2i", 0.1931, 0.2236, 0.8555], ["O", "2i", 0.303, 0.7777, 0.1427], ["O", "2i", 0.3086, 0.765, 0.9514], ["O", "2i", 0.321, 0.6861, 0.7428], ["O", "2i", 0.3526, 0.5862, 0.523], ["O", "2i", 0.3907, 0.5706, 0.3123], ["O", "2i", 0.3927, 0.4274, 0.1408], ["O", "2i", 0.4026, 0.3872, 0.9652], ["O", "2i", 0.4324, 0.191, 0.5536], ["O", "2i", 0.4489, 0.2289, 0.3752], ["O", "2i", 0.4837, 0.0892, 0.1734]], "relaxed_in": "r²SCAN", "starting_structure": "a calculated one from the Materials Project"}, "ground_state": {"method": "r²SCAN", "program": "our DFT code", "energy_above_hull_meV_per_atom": 7, "magnetic_order": "none"}, "notes_on_the_results": {"notes": ["The highest energy at which Ba 5p holds most of the states is −10.33 eV, and the next band begins 4.75 eV above that."]}, "run_times": {"this_property": ["Our DFT code, r²SCAN single point with density of states, 2 runs (60 atoms, 48 k-points, 256-point k-mesh for the density of states): 11 to 12 min each on 16 vCPUs (AMD EPYC).", "Of these, the runs added for the analysis of the shells (methods run: r²SCAN) used 3.1 vCPU-hours.", "Of these, the runs added for the analysis of the band edges (methods run: r²SCAN) used 3.0 vCPU-hours.", "A calculation may also rest on runs that weren't added for it."]}}